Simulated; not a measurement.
{"formula": "C8H12MnN2O4S", "space_group": "Pmc2_1", "property": "altermagnetism and spin splitting", "method": {"name": "r²SCAN+rVV10", "program": "dft", "known_error": "Its classing of a given order agreed with a second analysis for all 137 antiferromagnets in our tests, so it is as sure as the calculated order and structure."}, "notes": ["In the calculated order, spins are opposed in all of the Mn–Mn pairs at 4.85 Å and in none at 5.03 Å. The real crystal's pattern can be another.", "The remaining notes are on the crystal's structure and ground state.", "Without a U, the gap in r²SCAN+rVV10 of a compound with moments on an open d shell can be several times too narrow.", "r²SCAN+rVV10 can choose the wrong magnetic order, or give one to a crystal that really has none."], "values": {"is_altermagnet": false, "largest_spin_moment_within_a_sphere_μB": 4.19, "best_other_order_less_best_altermagnet_meV_per_magnetic_atom": -0.8}, "structure": {"cell": {"a": 10.991, "b": 4.852, "c": 9.663}, "sites": [["N", "4c", 0.3374, 0.0652, 0], ["H", "2a", 0, 0.1215, 0.3566], ["H", "2a", 0, 0.3897, 0.7108], ["H", "4c", 0.1951, 0.4271, 0.1248], ["H", "4c", 0.2122, 0.1989, 0.4053], ["H", "4c", 0.2405, 0.111, 0.8181], ["H", "4c", 0.326, -0.0134, 0.6012], ["H", "4c", 0.3607, 0.2685, 0.0009], ["Mn", "2b", 0.5, 0.1445, 0.4194], ["C", "2a", 0, 0.0424, 0.9333], ["C", "2a", 0, 0.451, 0.1319], ["C", "4c", 0.1107, 0.143, 0.9818], ["C", "4c", 0.1102, 0.349, 0.0825], ["C", "4c", 0.2253, 0.0223, 0.9209], ["O", "2b", 0.5, 0.1188, 0.7422], ["O", "2b", 0.5, 0.4709, 0.5696], ["O", "4c", 0.3911, 0.4503, 0.2855], ["S", "2b", 0.5, 0.4218, 0.7218]], "relaxed_in": "r²SCAN+rVV10", "starting_structure": "a measured one from the Crystallography Open Database"}, "ground_state": {"method": "r²SCAN+rVV10", "program": "dft", "energy_above_hull_meV_per_atom": 146, "magnetic_order": "antiferromagnetic"}, "notes_on_the_results": {"notes": ["It isn't an altermagnet, since a translation takes one spin's atoms to the other's, which makes the two spins' bands the same at every k-point. Of the orders that were searched, the best altermagnet lies 0.8 meV per Mn higher. That compares the best order of each sort on the structure and k-points of the search's rougher runs, and so leaves out what each gains by relaxing."]}}